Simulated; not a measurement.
{"formula": "Ca2Ir2InGa3", "space_group": "Cm", "property": "plasma frequency and Fermi velocity", "method": {"name": "r²SCAN", "program": "The DFT code and BoltzTraP2 26.3.1", "known_error": "In our tests on 28 metals, its plasma frequencies missed the measured ones by 13% in the median and were mostly too high, most of all in the magnets Fe and FeSn, at 1.7 and 2.6 times the measured."}, "notes": ["BoltzTraP2 interpolated the bands from 988 irreducible k-points. The sums over the Fermi surface are at 300 K, without spin–orbit coupling. The plasma frequency is Drude's, unscreened. All electrons are taken to have one mean free path λ, which isn't calculated. Correlations that make electrons heavier are left out."], "values": {"plasma_frequency_eV": 4.57, "rms_fermi_velocity_1e5_m_per_s": 5.73, "resistivity_times_mean_free_path_1e-16_ohm_m2": 14.4, "lowest_plasma_frequency_eV": 2.85, "highest_plasma_frequency_eV": 5.25, "resistivity_times_mean_free_path_along_best_axis_1e-16_ohm_m2": 10.7, "resistivity_times_mean_free_path_along_worst_axis_1e-16_ohm_m2": 31.5}, "structure": {"cell": {"a": 10.496, "b": 4.152, "c": 7.359, "beta": 90.33}, "sites": [["Ca", "2a", 0, 0, 0], ["Ca", "2a", 0.1287, 0, 0.5246], ["Ir", "2a", 0.2741, 0, 0.0138], ["Ir", "2a", 0.8445, 0, 0.534], ["In", "2a", 0.4234, 0, 0.3177], ["Ga", "2a", 0.3987, 0, 0.717], ["Ga", "2a", 0.7193, 0, 0.8293], ["Ga", "2a", 0.7249, 0, 0.2182]], "relaxed_in": "r²SCAN", "starting_structure": "a calculated one from the Open Quantum Materials Database"}, "ground_state": {"method": "r²SCAN", "program": "dft", "energy_above_hull_meV_per_atom": 41, "magnetic_order": "none"}, "notes_on_the_results": {"notes": ["The plasma frequency is 5.25 eV along b, 5.18 along c and 2.85 along a, with a root mean square of 4.57. On their own k-mesh, these sums have 0.49 states per eV and atom at the Fermi level.", "The resistivity times λ is 10.7 × 10⁻¹⁶ Ω m² along b, 12.1 along c and 31.5 along a, with a harmonic mean of 14.4."]}, "run_times": {"this_property": ["r²SCAN single point with band energies, 5 runs (8 atoms, 288 k-points): from 19 s (bands at 148 k-points) to 42 s (bands at 988 k-points) on 16 vCPUs (AMD EPYC), summing to 2.2 min.", "BoltzTraP2, band interpolation and Boltzmann transport, 3 runs (8 atoms, 6 bands): from 6 s (148 irreducible k-points) to 9 s (988 irreducible k-points) on 4 vCPUs (Intel Xeon), summing to 21 s.", "Together these used 37 vCPU-minutes."]}}